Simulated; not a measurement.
{"formula": "SrCu2O2", "space_group": "I4_1/amd", "property": "infrared spectrum", "method": {"name": "r²SCAN, from the harmonic vibrations at Γ and the Born charges", "program": "dft", "known_error": "In our tests of r²SCAN on 200 measured infrared and Raman lines of 41 crystals, half of the frequencies were within 1.6% and nine in ten within 7%, soft ones worst, but no intensity was compared with a measurement."}, "notes": ["The lines are at their harmonic, transverse frequencies. Stability away from Γ wasn't calculated. Only some are described one by one, mostly the strongest. Intensities are areas, averaged over directions and for a mole of the formula as it's written. A relative one has the largest as 100, and is null where symmetry forbids the line. Brackets give the direction of the field that is absorbed. Only the main shares of the kinetic energy are given. A line with no motion named may still stretch bonds.", "The remaining notes are on the crystal's structure and ground state.", "r²SCAN binds monovalent Cu in oxides too weakly against divalent Cu and the metal, by about 0.1 eV for each Cu atom in our test against measurement. So it makes Cu₂O unstable against CuO and Cu, though the real one is stable.", "r²SCAN puts Cu's and Ag's filled d levels too high, so such a compound's gap is typically 0.8 to 1.5 eV too narrow, and can close."], "caution": "Some of these results are doubtful; see the notes after them.", "structure": {"origin_choice": 2, "cell": {"a": 5.458, "c": 9.796}, "sites": [["Sr", "4a", 0, 0.75, 0.125], ["Cu", "8d", 0, 0, 0.5], ["O", "8e", 0, 0.25, 0.1251]], "relaxed_in": "r²SCAN", "starting_structure": "a calculated one from the Materials Project"}, "values": {"infrared_active_lines": 8, "strongest_line_cm-1": 590, "its_intensity_km_per_mol": 582, "total_intensity_km_per_mol": 1788, "highest_polar_longitudinal_frequency_cm-1": 653, "lines": [{"frequency_cm-1": 57, "symmetry": "Eu (⊥ c)", "relative_intensity": 3, "raman_active": false, "kinetic_energy": "Cu 82%, Sr 16%"}, {"frequency_cm-1": 113, "symmetry": "Eu (⊥ c)", "relative_intensity": 18, "raman_active": false, "kinetic_energy": "Cu 67%, O 19%"}, {"frequency_cm-1": 126, "symmetry": "Eu (⊥ c)", "relative_intensity": 28, "raman_active": false, "kinetic_energy": "Cu 51%, Sr 36%"}, {"frequency_cm-1": 222, "symmetry": "A2u (∥ c)", "relative_intensity": 25, "raman_active": false, "kinetic_energy": "Cu 56%, Sr 29%, O 15%"}, {"frequency_cm-1": 249, "symmetry": "Eu (⊥ c)", "relative_intensity": 40, "raman_active": false, "kinetic_energy": "O 80%, Cu 20%"}, {"frequency_cm-1": 590, "symmetry": "Eu (⊥ c)", "relative_intensity": 100, "raman_active": false, "kinetic_energy": "O 72%, Cu 28%", "motion": "stretches Cu–O"}, {"frequency_cm-1": 594, "symmetry": "A2u (∥ c)", "relative_intensity": 92, "raman_active": false, "kinetic_energy": "O 71%, Cu 28%", "motion": "stretches Cu–O"}, {"frequency_cm-1": 609, "symmetry": "B2u", "relative_intensity": null, "raman_active": false, "kinetic_energy": "O 75%, Cu 25%", "motion": "stretches Cu–O"}], "all_absorbing_lines_cm-1": [57, 113, 126, 127, 222, 249, 590, 594], "their_relative_intensities": [3, 18, 28, 1, 25, 40, 100, 92]}, "ground_state": {"method": "r²SCAN", "program": "dft", "energy_above_hull_meV_per_atom": 29, "magnetic_order": "none"}, "notes_on_the_results": {"notes": ["By symmetry, the optical modes are A1g + 2B1g + 3Eg, seen in Raman spectra alone; 3A2u + 5Eu, seen in infrared spectra alone; and A1u + B1u + 3B2u, seen in neither.", "The second strongest line, at 594 cm⁻¹, is 92% as strong as the strongest, so a small error could make them change places.", "The Born charges, as means over directions and each element's atoms, are 2.77 for Sr, 0.59 for Cu and −1.98 for O."]}, "run_times": {"this_property": ["r²SCAN DFPT Γ-point phonons, permittivity and Born charges with their ground state (10 atoms, 5×5×5 k-mesh, 6×6×6 k-mesh for the field's response in a reduced basis): 2.7 min on 16 vCPUs (AMD EPYC)."]}}